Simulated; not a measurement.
{"formula": "SrZnOTe", "space_group": "Pnma", "property": "relaxed structure and formation energy", "method": {"name": "r²SCAN", "program": "dft", "known_error": "On compounds other than oxides and halides in our tests, it missed measured formation enthalpies by 0.06 eV per atom and volumes by 1.6% on average. Its competing phases and elements may have used any of our builds. Put on one zero, their energies agreed within 0.13 meV per atom in nine of ten, but about one magnetic run in fifty ended in another state."}, "notes": ["A learned potential took the relaxation's first steps, and DFT finished it. No distortion of lower symmetry was looked for, except any that an order of spins or orbitals brings, so the crystal may be unstable against one.", "The values with spin–orbit coupling rest on a further run, with no atom moved. All the others leave it out.", "The hull is built from a list of measured and predicted phases of these elements, in the same method. Most of those were relaxed by a learned potential and then loosely by DFT, which in a few left the potential's cell as it was.", "The gap of an oxide of Zn, Cd, In or tetravalent Sn in r²SCAN is often half the real one.", "With spin–orbit coupling a gap in r²SCAN is usually too narrow, so it needn't be nearer the real one than the gap without."], "values": {"formation_energy_eV_per_atom": -1.792, "energy_above_hull_meV_per_atom": 47, "cohesive_energy_eV_per_atom": 3.89, "band_gap_eV": 2.4, "gap_is_direct": true, "least_direct_gap_eV": 2.4, "density_g_per_cm3": 5.19, "volume_Å3_per_atom": 23.73, "magnetic_order": "none", "formation_energy_with_spin_orbit_eV_per_atom": -1.787, "band_gap_with_spin_orbit_eV": 2.29, "least_direct_gap_with_spin_orbit_eV": 2.29, "dimensions_of_bonding": 3, "is_polar": false, "nearest_neighbours_Å": {"Zn–O": 1.95, "Sr–O": 2.45, "Zn–Te": 2.71}, "neighbours": {"Sr": "2 O at 2.45 Å (122° apart), 4 Te (1 at 3.21, 1 at 3.25 and 2 at 3.53 Å) and 4 Zn (2 at 3.43 and 2 at 3.49 Å) [SrO₂Te₄ octahedron, uneven bonds, angles 75 to 122°; 1 more Te at 4.09 Å]", "Zn": "2 O at 1.95 and 1.98 Å (132° apart) and 2 Te at 2.71 Å [ZnO₂Te₂ tetrahedron, angles 103 to 132°]", "O": "2 Zn at 1.95 and 1.98 Å (127° apart) and 2 Sr at 2.45 Å", "Te": "2 Zn at 2.71 Å (104° apart) and 4 Sr (1 at 3.21, 1 at 3.25 and 2 at 3.53 Å)"}, "shortest_distances_of_other_pairs_Å": {"Zn–Zn": 3.52}, "lowest_mixture_of_other_formulas": [{"formula": "ZnO", "space_group": "P6_3mc", "share_of_atoms": 0.5, "formation_energy_eV_per_atom": -1.636, "structure_is_from": "the Materials Project"}, {"formula": "SrTe", "space_group": "Fm-3m", "share_of_atoms": 0.5, "formation_energy_eV_per_atom": -2.041, "structure_is_from": "the Materials Project"}], "energy_above_that_mixture_meV_per_atom": 47}, "structure": {"cell": {"a": 6.432, "b": 4.286, "c": 13.772}, "sites": [["Sr", "4c", 0.2323, 0.25, 0.1108], ["Zn", "4c", 0.1388, 0.25, 0.802], ["O", "4c", 0.3312, 0.25, 0.6924], ["Te", "4c", 0.2353, 0.25, 0.4075]], "relaxed_in": "r²SCAN", "before_relaxation": {"source": "a calculated one from the Open Quantum Materials Database", "space_group": "Pnma", "cell": {"a": 6.441, "b": 4.254, "c": 14.036}, "sites": [["Sr", "4c", 0.238, 0.25, 0.109], ["Zn", "4c", 0.1344, 0.25, 0.8033], ["O", "4c", 0.322, 0.25, 0.6917], ["Te", "4c", 0.2405, 0.25, 0.4095]]}}, "notes_on_the_results": {"notes": ["Through its 2 O and 4 Te, Sr shares edges with 6 Sr and 3 Zn, and corners with 2 Sr (Sr–Te–Sr 171°) and 6 Zn. Through its 2 O and 2 Te, Zn shares edges with 3 Sr, and corners with 6 Sr and 4 Zn (Zn–O/Te–Zn 104 to 127°).", "The formation energy is relative to fcc Sr (ferromagnetic in r²SCAN, unlike the real metal; the moments lower that metal by about 8 meV per Sr atom), hcp Zn, O₂ molecules and trigonal Te.", "Another structure of this formula, one from OQMD in space group P6_3mc, lies 34 meV per atom below the crystal. That structure has a formation energy of −1.826 eV per atom and 23.4 Å³ per atom, and is listed with 8 atoms in its primitive cell. On its own mesh of k-points, that structure's gap is 2.5 eV in r²SCAN.", "No moments survive from a start with parallel spins.", "The band gap is direct, at Γ."]}, "run_times": {"relaxation_and_ground_state": ["The learned potential PET-MAD, first guess at the structure, which DFT may not use (16 atoms): 10 s on 4 vCPUs (AMD EPYC).", "r²SCAN single point, 3 runs (16 atoms): from 8 s (24 k-points) to 24 s (24 k-points, spin-polarised) on 4 vCPUs (AMD EPYC), summing to 53 s.", "r²SCAN relaxation (16 atoms, 24 k-points, 5 steps): 23 s on 4 vCPUs (AMD EPYC).", "r²SCAN single point with band energies (16 atoms, 24 k-points, bands at 57 k-points): 15 s on 16 vCPUs (AMD EPYC).", "r²SCAN single point with band energies (16 atoms, 24 k-points, bands at 4 k-points): 15 s on 4 vCPUs (AMD EPYC).", "r²SCAN+SOC single point with band energies, 2 runs (16 atoms, 24 k-points): 14 s (with a search for the band edges over many further k-points) and 15 s (bands at 11 k-points) on 16 vCPUs (AMD EPYC).", "Together these used 18 vCPU-minutes."]}}